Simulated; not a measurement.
{"formula": "C12H6O2Br4", "space_group": "C2", "property": "Bader charges", "method": {"name": "r²SCAN+rVV10, with Bader's analysis of the density", "program": "our DFT code", "known_error": "In our tests on over 100 crystals, our DFT code's and VASP's mean charges of an element differed by 0.01 e in the median, and by about 0.3 e at most, in perchlorates, where our DFT code's match a calculation with all the electrons."}, "notes": ["Sites are numbered by element in the order of the structure's list, and are given only where an element's atoms differ by 0.05 e or more.", "A Bader charge is not an oxidation state: in a salt it's usually smaller, and in an alloy it also counts how the atoms share the space.", "Our own script averages the atoms' charges, and gives any maximum of the density on a bond between two like atoms of a non-metal or metalloid to those atoms.", "The remaining notes are on the crystal's structure and ground state.", "In a crystal of molecules, the gap in r²SCAN+rVV10 was typically 35 to 45% narrower than by G₀W₀ in our tests."], "structure": {"cell": {"a": 23.416, "b": 3.842, "c": 7.533, "beta": 108.19}, "sites": [["C", "4c", 0.0308, 0, 0.4939], ["C", "4c", 0.0425, 0.1214, 0.3338], ["C", "4c", 0.0783, 0.8731, 0.6422], ["C", "4c", 0.1006, 0.1179, 0.3243], ["C", "4c", 0.1357, 0.8643, 0.6278], ["C", "4c", 0.1486, 0.9863, 0.4698], ["H", "4c", 0.0064, 0.2254, 0.218], ["H", "4c", 0.0702, 0.7737, 0.7668], ["H", "4c", 0.2319, 0.8615, 0.5578], ["O", "4c", 0.204, 0.9816, 0.4519], ["Br", "4c", 0.1175, 0.298, 0.1124], ["Br", "4c", 0.1999, 0.6744, 0.8243]], "relaxed_in": "r²SCAN+rVV10", "starting_structure": "a measured one from the Crystallography Open Database"}, "values": {"mean_charges_e": {"C": 0.09, "H": 0.26, "O": -1.19, "Br": -0.06}, "charges_of_unlike_sites_e": {"C1": 0.02, "C2": 0.02, "C3": 0.02, "C4": -0.07, "C5": -0.09, "C6": 0.64, "H1": 0.08, "H2": 0.08, "H3": 0.62}, "mean_basin_volumes_Å3": {"C": 9.8, "H": 5.3, "O": 15.9, "Br": 33.9}}, "ground_state": {"method": "r²SCAN+rVV10", "program": "our DFT code", "energy_above_hull_meV_per_atom": 241, "magnetic_order": "none"}, "run_times": {"this_property": ["Our DFT code, r²SCAN+rVV10 single point with Bader charges (24 atoms, 120 k-points): 18 s on 16 vCPUs (AMD EPYC)."]}}